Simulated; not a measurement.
{"formula": "YPt2O6", "space_group": "P-31m", "property": "band gap", "method": {"name": "HSE06, without phonons or spin–orbit coupling", "program": "The DFT code, with its own PAW data", "known_error": "We have no test on such magnets, and in our tests on 44 magnetic insulators of 3d metals HSE06 missed the measured gap by 0.7 eV on average."}, "notes": ["HSE06 with spin–orbit coupling isn't set up here for magnets.", "Spin–orbit coupling, which is left out, may change this gap.", "The remaining notes are on the crystal's structure and ground state.", "Without a U, r²SCAN can turn an insulating oxide or halide with moments into a metal.", "r²SCAN can give a metal moments that are too large, or that the real one lacks, and can choose the wrong order."], "caution": "Some of these results are doubtful; see the notes after them.", "structure": {"cell": {"a": 5.212, "c": 4.793}, "sites": [["Y", "1a", 0, 0, 0], ["Pt", "2d", "1/3", "2/3", 0.5], ["O", "6k", 0.3546, 0, 0.2778]], "relaxed_in": "r²SCAN", "starting_structure": "a calculated one from the Alexandria database"}, "values": {"band_gap_eV": 0.25, "gap_type": null, "least_direct_gap_eV": null, "band_gap_with_spin_orbit_eV": null, "sizes_of_the_largest_moments_within_atomic_spheres_μB": {"O": 0.37, "Pt": 0.18}}, "ground_state": {"method": "r²SCAN", "program": "dft", "energy_above_hull_meV_per_atom": 97, "band_gap_eV": 0.0, "band_gap_with_spin_orbit_eV": 0.0, "magnetic_order": "ferromagnetic"}, "notes_on_the_results": {"notes": ["By itself the majority spin has a gap of 3.47 eV, and the minority spin one of 0.25.", "The band edges were sought over the whole zone, but the least direct gap wasn't.", "HSE06's state is the lowest that the DFT code found in a search among other orbitals, spin states and valences, in the ground state's cell and magnetic order.", "It lies 4.6 meV per atom below the state that HSE06 reaches without a search, which has no gap.", "Atoms of O whose moments are alike in size in r²SCAN, at about 0.10 μB, have from 0.03 to 0.37 μB in it.", "Its electrons have less symmetry than the structure, which wasn't relaxed in that state.", "A distortion would probably widen the gap.", "The search can miss a lower state, and doesn't try orders of the charges or orbitals that need a larger cell.", "The gap is from a k-mesh of 150 points, and changes by under 1% on one of 392.", "HSE06 can hold up moments and open a false gap in a compound of a 4d or 5d metal that is really a metal, as many ruthenates and molybdates are.", "The remaining notes are on the crystal's structure and ground state.", "The Pt ions lie on a symmetry axis and, by a rough count from the net moment, may have their d level partly filled. Uniform strains that split it led to no clearly lower state, but no run started from a Jahn–Teller distortion that alternates from ion to ion. So r²SCAN could have missed a gap that needs such a distortion, or an order of the orbitals or charges.", "Spin–orbit coupling takes the ground state's density of states at the Fermi level from 0.57 to 0.82 per eV per atom. So large a change may come from a sharp peak, and is then unreliable.", "Spin–orbit coupling takes the ground state's largest spin moment from 0.16 to 0.09 μB."]}, "run_times": {"this_property": ["HSE06 single point (9 atoms, 150 k-points, spin-polarised): 68 s on 16 vCPUs (Intel Xeon).", "HSE06 search for a lower state of the electrons (9 atoms, 150 k-points, spin-polarised): 6.2 min on 16 vCPUs (Intel Xeon).", "HSE06 single point with a search for the band edges (9 atoms, 150 k-points, spin-polarised): 51 s on 16 vCPUs (Intel Xeon).", "HSE06 single point with a search for the band edges, on a denser k-mesh (9 atoms, 392 k-points, spin-polarised): 2.9 min on 16 vCPUs (Intel Xeon).", "Together these used 3.0 vCPU-hours."]}}